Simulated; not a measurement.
{"formula": "Cu2GeS3", "space_group": "Cc", "property": "the gap and the moments in a hybrid functional", "method": {"name": "a hybrid functional, starting from the crystal as relaxed in r²SCAN", "program": "dft", "settings": {"hybrid": "PBE0"}, "run_in": "PBE0", "as_run": ["The DFT code calculated the crystal as relaxed in r²SCAN, with no atom moved, in PBE0, which has 25% exact exchange at every range, with the rest of exchange and correlation from PBE."], "in_general": "Bands and any moments are made self-consistent in the hybrid from the ground state's magnetic order, with atoms held and without spin–orbit coupling. The less a crystal screens, the more exact exchange it needs. In our tests against 125 nonmagnetic solids' measured gaps, HSE06 was mostly nearer where PBE0 gave under 5 eV, which averaged 0.5 too wide. PBE0 was nearer above. Beyond 6.5 eV both fell short. The DFT code gives the levels and the moments, and our own scripts find the band edges among them."}, "notes": ["The DFT code calculated the crystal as relaxed in r²SCAN, with no atom moved, in PBE0, which has 25% exact exchange at every range, with the rest of exchange and correlation from PBE."], "values": {"band_gap_by_PBE0_in_eV": 1.84}, "structure": {"cell": {"a": 6.423, "b": 11.211, "c": 6.443, "beta": 109.05}, "sites": [["Cu", "4a", 0, 0.0848, 0], ["Cu", "4a", 0.0043, 0.2521, 0.4993], ["Ge", "4a", 0.02, 0.4126, 0.0186], ["S", "4a", 0.3796, 0.0824, 0.1328], ["S", "4a", 0.3807, 0.2471, 0.6259], ["S", "4a", 0.384, 0.4155, 0.1243]], "relaxed_in": "r²SCAN", "starting_structure": "a calculated one from the Materials Project"}, "notes_on_the_results": {"notes": ["Band gap (PBE0): 1.84 eV, direct, at Γ. r²SCAN's own gap is 0.43 eV, and direct."]}, "run_times": {"this_calculation": ["PBE0 single point (12 atoms, 80 k-points): 26 s on 16 vCPUs (AMD EPYC).", "PBE0 single point with band energies (12 atoms, 80 k-points, bands at 5 k-points): 2.0 min on 16 vCPUs (Intel Xeon).", "Together these used 39 vCPU-minutes."]}}